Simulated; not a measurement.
{"material": "amorphous SiO₂/largely crystalline HfO₂ with an oxide layer of 75% Mg and 25% W", "family": "dipole layers between amorphous silica and largely crystalline hafnia", "design": {"dopant": "Mg", "codopant": "W", "share": 25}, "added_cations_1e14_per_cm2": {"Mg": 5.44, "W": 1.81}, "method": "Learned potentials made this structure. NEP89 quenched the two films, and PET-MAD relaxed them, and then, with every mass set to 25 u, melted the middle of the stack at 5000 K, held it at 3200 K for 4.5 ps, cooled it to 1400 K in 9 ps and then to 100 K, and relaxed it. r²SCAN at 500 eV (PAW, Γ point, dipole correction) then relaxed it for up to 12 steps, towards 0.12 eV/Å. Atoms tagged 0 stayed where the potentials put them, and those tagged 2 moved as one body. The undoped stacks' and crystalline oxides' values were calculated beforehand in the DFT code, with the same PAW files. A threshold shift is the vacuum step of a blank, which is the same stack with a layer of HfO₂, less this stack's.", "check_against_measurements": "This method missed its check: for six elements, differences between mean shifts were 0.32 V off, where 0.25 was allowed and predicting no change gives 0.44. That supports a large change's direction, and not its size. The other quantities are unchecked. No measured shift was compared for W.", "limits": "There is no silicon channel, gate metal or fixed charge, and the layer was put at the interface by hand. The potentials have no explicit long-range electrostatics. PET-MAD's energies favour large dipoles more than r²SCAN's do, so it probably exaggerates differences between layers. The slab's free faces can set its gap. The melt's height is fixed by an assumed volume for each oxide, which the added thickness mostly repeats.", "note": "This is one small glass. Its step scatters from glass to glass by 0.6 to 1.2 V, depending on the layer, so only the mean of many is a prediction. A state's shares are as the DFT code divides it among the atoms, and another division would give other shares.", "zero_of_the_shifts": "The blank only adds HfO₂ to HfO₂, which should shift nothing, yet its vacuum step lies 0.26 ± 0.05 V from that of the stack with no layer, for an unknown cause. So the zero of these shifts is unsure by about that much, and those from the blank were mostly more negative than the measured ones. This layer's mean shift is negative from the blank and positive from the stack with no layer, so the calculation doesn't show which way it moves a threshold.", "threshold_shift_of_all_cells_V": {"mean": -0.252, "standard_error": 0.067, "cells": 127, "mean_from_the_stack_with_no_layer": 0.016}, "r2SCAN": {"vacuum_step_hafnia_less_silica_eV": -2.078, "slab_gap_eV": 2.849, "highest_filled_state_shares": {"Si": 0.03, "O": 0.95, "Hf": 0.01, "Mg": 0.01, "W": 0.0}, "lowest_empty_state_shares": {"Si": 0.01, "O": 0.38, "Hf": 0.03, "Mg": 0.03, "W": 0.56}, "threshold_shift_V": -0.227, "largest_force_left_eV_per_angstrom": 0.069, "dopants": {"Mg": {"effective_coordination_number": 4.52, "oxygen_bond_angstrom": 2.04, "share_of_its_oxygens_on_Si": 0.42, "share_of_its_oxygens_on_Hf": 0.58}, "W": {"effective_coordination_number": 4.76, "oxygen_bond_angstrom": 1.859, "share_of_its_oxygens_on_Si": 0.3, "share_of_its_oxygens_on_Hf": 0.5}}, "Si_O_Si_bridges": 41, "oxygens_on_one_Si": 14, "O_O_bonds": 0}, "structure_from_the_learned_potentials": {"cell_angstrom": [10.5, 10.5, 29.0], "elements": "Si O Si Si Si O O Si O O Si O O O O O Si O Si O O O O Si O Si Si O O O O Si O O O Si Si Si O O O Si Si Si Si O Si O O O O O O Si O O Si O O O O O O O O O Si O O Si O O Hf Hf O O O O Hf O Hf O O O O O O O Hf O O O O Hf Hf O O O Hf Hf O O Hf Hf O O O Hf O O O O O O O Hf Hf O Hf O O O O O O O O Hf O Hf O Hf Hf O O Hf O Hf O Hf O Hf Hf O Mg O O O Mg O O Mg Mg W O O O Mg Mg O O W O O", "tags": "00010100000110000111010101100011010000111011011010101100001101001110101121222121112211121121222212212221221122112221221111221112121121122122111111111111111111111111", "positions_angstrom": [[4.517, 4.554, 6.34], [3.075, 4.313, 7.034], [4.161, 9.939, 6.358], [0.032, 8.483, 14.371], [8.043, 7.101, 6.423], [4.461, 1.08, 10.329], [4.951, 3.144, 5.684], [3.866, 0.668, 8.838], [1.1, 3.578, 8.701], [8.564, 9.489, 8.789], [5.426, 1.963, 6.701], [1.647, 8.68, 14.564], [8.336, 3.513, 12.948], [9.339, 2.092, 8.429], [1.422, 2.11, 6.593], [8.844, 5.83, 5.827], [1.598, 0.598, 7.174], [4.083, 9.77, 12.936], [5.142, 2.234, 11.312], [9.749, 8.027, 15.714], [9.036, 8.365, 6.485], [3.979, 3.924, 14.379], [6.899, 2.22, 7.267], [4.261, 0.681, 13.54], [2.257, 0.732, 8.652], [6.627, 6.557, 11.087], [8.627, 8.845, 10.292], [7.51, 6.721, 7.921], [4.508, 1.939, 8.055], [8.569, 0.456, 6.532], [9.942, 7.922, 10.502], [9.232, 0.299, 12.659], [5.689, 4.797, 7.447], [2.902, 1.66, 13.294], [2.621, 10.382, 6.138], [6.006, 6.187, 8.22], [9.541, 4.578, 6.542], [8.461, 1.982, 7.048], [1.87, 7.756, 11.577], [5.708, 6.125, 9.808], [8.627, 10.036, 11.382], [9.264, 9.726, 7.322], [3.166, 3.287, 13.124], [0.411, 7.184, 11.568], [1.624, 3.633, 7.148], [5.421, 1.514, 12.733], [8.208, 2.42, 14.152], [5.227, 0.574, 5.886], [7.334, 7.941, 10.657], [0.638, 4.596, 6.283], [1.604, 3.743, 13.318], [5.017, 7.252, 7.499], [10.304, 1.401, 12.341], [5.709, 6.838, 14.124], [9.304, 4.631, 8.176], [4.519, 5.859, 5.35], [5.155, 7.275, 5.872], [0.322, 10.137, 7.366], [5.931, 4.294, 17.243], [6.589, 2.932, 10.908], [6.736, 7.377, 5.488], [9.389, 5.105, 15.106], [4.384, 8.617, 5.451], [4.37, 9.854, 7.997], [9.901, 9.819, 13.787], [9.311, 3.473, 10.525], [7.951, 3.763, 11.362], [8.979, 3.137, 6.026], [0.274, 5.582, 11.664], [10.008, 3.449, 9.061], [4.006, 3.402, 11.719], [7.682, 5.352, 11.29], [3.7, 2.923, 22.13], [1.994, 6.955, 19.442], [8.944, 1.512, 21.645], [3.703, 1.551, 23.605], [1.953, 4.041, 21.828], [0.302, 10.466, 19.913], [0.202, 2.926, 22.126], [3.971, 10.429, 19.57], [5.186, 9.568, 18.064], [9.675, 2.388, 14.988], [5.449, 1.512, 21.644], [3.698, 6.81, 23.576], [1.281, 1.519, 15.724], [1.472, 7.213, 17.473], [6.756, 9.911, 16.7], [1.956, 9.298, 21.816], [5.827, 6.584, 19.519], [5.068, 1.195, 17.641], [7.201, 4.371, 23.649], [8.841, 8.817, 18.363], [3.698, 4.368, 23.65], [0.204, 8.181, 22.096], [5.449, 5.519, 23.214], [8.949, 4.038, 21.834], [6.015, 7.655, 17.804], [3.707, 9.607, 23.634], [8.954, 0.256, 23.222], [2.77, 7.658, 15.928], [5.449, 4.039, 21.838], [0.203, 4.371, 23.643], [7.204, 8.177, 22.101], [1.903, 3.62, 18.938], [0.2, 6.811, 23.568], [5.446, 6.766, 21.622], [3.504, 2.572, 19.94], [8.97, 6.987, 19.399], [5.458, 9.295, 21.819], [1.953, 6.77, 21.618], [1.335, 6.06, 15.125], [0.277, 3.077, 19.974], [7.198, 1.553, 23.606], [0.205, 9.608, 23.634], [0.203, 1.552, 23.596], [8.914, 10.499, 19.362], [3.705, 8.178, 22.098], [7.198, 6.811, 23.577], [5.553, 1.696, 19.542], [3.82, 7.76, 19.827], [7.474, 5.48, 19.556], [3.598, 9.183, 16.919], [8.945, 6.767, 21.619], [7.208, 9.608, 23.64], [7.133, 7.941, 20.082], [2.916, 5.245, 19.296], [4.139, 7.306, 14.372], [1.952, 5.519, 23.207], [0.236, 7.848, 20.064], [7.198, 2.925, 22.131], [9.044, 3.516, 17.307], [7.763, 8.2, 16.484], [8.951, 5.519, 23.209], [10.414, 5.568, 18.879], [6.799, 0.119, 19.41], [5.456, 0.257, 23.223], [1.957, 1.514, 21.643], [10.445, 5.852, 16.748], [8.953, 9.296, 21.817], [1.956, 0.257, 23.22], [7.155, 2.794, 19.969], [2.143, 0.656, 19.816], [0.252, 5.232, 13.654], [3.478, 3.317, 16.927], [3.062, 8.264, 12.91], [8.512, 6.424, 17.312], [5.981, 5.437, 14.954], [6.836, 7.8, 14.776], [0.947, 1.773, 13.78], [4.488, 0.881, 15.117], [0.955, 3.912, 17.092], [3.192, 1.325, 16.568], [7.641, 4.568, 16.14], [10.431, 2.305, 16.77], [9.546, 1.02, 17.706], [7.986, 0.942, 13.543], [10.288, 7.342, 13.2], [6.196, 1.141, 15.974], [8.806, 3.884, 19.383], [5.81, 6.733, 12.485], [1.725, 1.637, 18.131], [4.549, 4.515, 16.123], [7.121, 2.74, 15.277], [3.823, 6.017, 16.696]]}, "structure_after_r2SCAN": {"cell_angstrom": [10.5, 10.5, 29.0], "elements": "Si O Si Si Si O O Si O O Si O O O O O Si O Si O O O O Si O Si Si O O O O Si O O O Si Si Si O O O Si Si Si Si O Si O O O O O O Si O O Si O O O O O O O O O Si O O Si O O Hf Hf O O O O Hf O Hf O O O O O O O Hf O O O O Hf Hf O O O Hf Hf O O Hf Hf O O O Hf O O O O O O O Hf Hf O Hf O O O O O O O O Hf O Hf O Hf Hf O O Hf O Hf O Hf O Hf Hf O Mg O O O Mg O O Mg Mg W O O O Mg Mg O O W O O", "tags": "00010100000110000111010101100011010000111011011010101100001101001110101121222121112211121121222212212221221122112221221111221112121121122122111111111111111111111111", "positions_angstrom": [[4.517, 4.554, 6.34], [3.075, 4.313, 7.034], [4.161, 9.939, 6.358], [0.277, 8.314, 14.153], [8.043, 7.101, 6.423], [4.521, 0.998, 10.292], [4.951, 3.144, 5.684], [3.866, 0.668, 8.838], [1.1, 3.578, 8.701], [8.564, 9.489, 8.789], [5.426, 1.963, 6.701], [1.891, 8.519, 14.316], [8.281, 3.28, 12.867], [9.339, 2.092, 8.429], [1.422, 2.11, 6.593], [8.844, 5.83, 5.827], [1.598, 0.598, 7.174], [4.314, 9.605, 12.56], [5.298, 2.153, 11.167], [10.046, 7.78, 15.483], [9.036, 8.365, 6.485], [4.152, 3.721, 14.238], [6.899, 2.22, 7.267], [4.479, 0.477, 13.255], [2.257, 0.732, 8.652], [6.744, 6.415, 11.005], [8.727, 8.743, 10.231], [7.51, 6.721, 7.921], [4.508, 1.939, 8.055], [8.569, 0.456, 6.532], [10.126, 7.922, 10.335], [9.298, 0.122, 12.624], [5.689, 4.797, 7.447], [3.121, 1.48, 13.064], [2.621, 10.382, 6.138], [6.006, 6.187, 8.22], [9.541, 4.578, 6.542], [8.461, 1.982, 7.048], [2.104, 7.611, 11.361], [5.736, 6.045, 9.795], [8.628, 9.838, 11.406], [9.264, 9.726, 7.322], [3.362, 3.122, 12.961], [0.623, 7.097, 11.318], [1.624, 3.633, 7.148], [5.638, 1.413, 12.563], [8.314, 2.239, 14.095], [5.227, 0.574, 5.886], [7.502, 7.753, 10.571], [0.638, 4.596, 6.283], [1.79, 3.551, 13.063], [5.017, 7.252, 7.499], [10.304, 1.248, 12.192], [5.952, 6.63, 13.994], [9.304, 4.631, 8.176], [4.519, 5.859, 5.35], [5.155, 7.275, 5.872], [0.322, 10.137, 7.366], [6.14, 4.422, 17.262], [6.716, 2.813, 10.686], [6.736, 7.377, 5.488], [9.662, 4.845, 14.811], [4.384, 8.617, 5.451], [4.37, 9.854, 7.997], [10.104, 9.678, 13.684], [9.427, 3.396, 10.554], [8.013, 3.618, 11.295], [8.979, 3.137, 6.026], [0.452, 5.495, 11.356], [10.008, 3.449, 9.061], [4.206, 3.335, 11.581], [7.77, 5.206, 11.245], [4.067, 2.454, 21.769], [2.353, 6.545, 19.106], [9.31, 1.043, 21.284], [4.069, 1.082, 23.244], [2.32, 3.572, 21.467], [0.633, 10.052, 19.571], [0.568, 2.458, 21.765], [4.318, 10.018, 19.331], [5.487, 9.138, 17.839], [9.845, 2.17, 14.785], [5.815, 1.044, 21.283], [4.065, 6.342, 23.214], [1.5, 1.246, 15.389], [1.726, 6.892, 17.193], [7.033, 9.56, 16.437], [2.322, 8.829, 21.455], [6.203, 6.026, 19.087], [5.362, 0.794, 17.352], [7.567, 3.902, 23.288], [9.159, 8.51, 18.12], [4.064, 3.9, 23.29], [0.57, 7.712, 21.736], [5.815, 5.05, 22.853], [9.316, 3.569, 21.473], [6.334, 7.265, 17.468], [4.073, 9.138, 23.274], [9.32, -0.212, 22.861], [2.958, 7.472, 15.667], [5.815, 3.57, 21.477], [0.569, 3.902, 23.282], [7.57, 7.709, 21.74], [2.327, 3.205, 18.608], [0.566, 6.342, 23.207], [5.813, 6.297, 21.261], [3.88, 2.162, 19.616], [9.324, 6.632, 19.09], [5.824, 8.827, 21.458], [2.32, 6.302, 21.257], [1.593, 5.86, 14.803], [0.66, 2.646, 19.62], [7.564, 1.084, 23.245], [0.572, 9.14, 23.274], [0.569, 1.083, 23.234], [9.232, 10.214, 19.099], [4.071, 7.71, 21.737], [7.564, 6.342, 23.216], [5.91, 1.285, 19.203], [4.175, 7.358, 19.456], [7.904, 5.041, 19.266], [3.818, 8.923, 16.72], [9.311, 6.298, 21.258], [7.574, 9.139, 23.279], [7.461, 7.459, 19.72], [3.302, 4.844, 18.956], [4.419, 7.176, 14.254], [2.319, 5.05, 22.846], [0.61, 7.453, 19.726], [7.565, 2.456, 21.77], [9.419, 3.324, 17.05], [8.099, 7.913, 16.258], [9.317, 5.05, 22.848], [10.783, 5.188, 18.582], [7.089, -0.33, 19.101], [5.822, -0.212, 22.862], [2.323, 1.046, 21.282], [10.773, 5.474, 16.473], [9.32, 8.827, 21.456], [2.323, -0.212, 22.859], [7.582, 2.316, 19.606], [2.472, 0.216, 19.452], [0.481, 5.096, 13.353], [3.897, 2.962, 16.759], [3.419, 8.016, 12.622], [8.842, 6.093, 17.038], [6.192, 5.197, 14.786], [7.186, 7.506, 14.529], [1.143, 1.574, 13.462], [4.727, 0.539, 14.833], [1.339, 3.564, 16.764], [3.498, 0.947, 16.301], [7.922, 4.394, 16.085], [10.718, 2.023, 16.476], [9.825, 0.759, 17.436], [8.076, 0.711, 13.601], [10.513, 7.22, 12.951], [6.457, 0.743, 15.662], [9.235, 3.519, 19.13], [5.887, 6.579, 12.364], [2.095, 1.239, 17.792], [4.83, 4.284, 15.965], [7.268, 2.564, 15.275], [3.907, 5.692, 16.382]]}, "run_times": ["melt and quench of 2 cells with the learned potential PET-MAD, 64 runs (164 atoms): 1,999 to 5,488 s each on 4 vCPUs (AMD EPYC, Intel Xeon).", "r²SCAN relaxation, 128 runs (164 atoms): 104 to 896 s each on 16 vCPUs (AMD EPYC, Intel Xeon).", "HSE06 single point, 4 runs (164 atoms): 408 to 715 s each on 16 vCPUs (AMD EPYC, Intel Xeon)."]}